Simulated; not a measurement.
{"formula": "Sr2LaMg", "space_group": "P4mm", "property": "electric field gradients and quadrupole couplings", "method": {"name": "r²SCAN", "program": "dft", "known_error": "In our tests on 74 crystals, none a known magnet or with a U, 83 quadrupole couplings lay typically 10% from the measured ones, but small ones can be far off, and in four salts with nearly degenerate d orbitals Fe's Mössbauer splittings were mostly 1.6 to 3 times too large."}, "notes": ["The gradients are for atoms at rest. Vzz is the tensor's principal value of largest size. A coupling is the size of eQVzz/h, for the isotope's tabulated quadrupole moment Q (Stone, IAEA, INDC(NDS)-0833, 2021). A site's number counts its element's sites in the structure's order.", "The gradients are those of the magnetic state, whose order, uneven filling of the orbitals or slight distortion can give a site a gradient or an asymmetry that the structure's symmetry forbids. Where it makes a site's atoms differ, the largest is given. An NQR line leaves out the hyperfine field of that order, which would split it.", "The remaining notes are on the crystal's structure and ground state.", "r²SCAN can give a metal moments that are too large, or that the real one lacks, and can choose the wrong order."], "caution": "Some of these results are doubtful; see the notes after them.", "structure": {"cell": {"a": 4.122, "c": 10.166}, "sites": [["Sr", "1a", 0, 0, 0], ["Sr", "1b", 0.5, 0.5, 0.3292], ["La", "1a", 0, 0, 0.6093], ["Mg", "1b", 0.5, 0.5, 0.7855]], "relaxed_in": "r²SCAN", "starting_structure": "a calculated one from the Alexandria database"}, "values": {"sites": {"Sr1": {"Vzz_1e21_V_per_m2": -1.58, "asymmetry": 0.0, "isotope": "87Sr", "quadrupole_coupling_size_MHz": 11.7, "highest_NQR_line_MHz": 1.95}, "Sr2": {"Vzz_1e21_V_per_m2": -0.96, "asymmetry": 0.0, "isotope": "87Sr", "quadrupole_coupling_size_MHz": 7.09, "highest_NQR_line_MHz": 1.18}, "La": {"Vzz_1e21_V_per_m2": 3.84, "asymmetry": 0.0, "Vzz_axis": "along c", "isotope": "139La", "quadrupole_coupling_size_MHz": 19.1, "highest_NQR_line_MHz": 4.1}, "Mg": {"Vzz_1e21_V_per_m2": 0.33, "asymmetry": 0.0, "isotope": "25Mg", "quadrupole_coupling_size_MHz": 1.58, "highest_NQR_line_MHz": 0.474}}}, "ground_state": {"method": "r²SCAN", "program": "dft", "energy_above_hull_meV_per_atom": 62, "magnetic_order": "ferromagnetic"}, "notes_on_the_results": {"notes": ["At Sr1, Sr2 and Mg, a coarser mesh of k-points may change the gradient by up to a quarter, or by 0.04 × 10²¹ V/m² where it is small."]}, "run_times": {"this_property": ["r²SCAN single point with electric field gradients, 2 runs (4 atoms, spin-polarised): 2.2 min (5,776 k-points) and 4.0 min (2,250 k-points) on 16 vCPUs (AMD EPYC)."]}}